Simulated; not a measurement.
{"subject": "Diffusion of one Mo adatom on Ta(110) with Si in a quarter of its top layer", "series": ["Adatoms on Ta(110) with Si in a quarter of its top layer, in which the adatom changes", "Mo adatoms on Ta(110), with a solute in a quarter of its top layer, in which the solute changes"], "method": {"r²SCAN+rVV10": "Plane-wave PAW in the DFT code, with a cutoff of 450 eV (the middle of a smooth one), 3 × 3 k-points centred on Γ, Gaussian smearing of 0.15 eV extrapolated to zero, and a dipole correction. Spin is collinear, with a free moment. Each site and saddle is converged to 0.03 eV/Å on DFT's own forces, and each saddle's DFT curvature along its path is negative or nearly zero, unless a doubt says otherwise. Forces had an SCF tolerance of 1e-6 eV an atom, which is looser than the default. Each energy had the default, and the program's search for lower electronic states.", "PBEsol": "Converged in the same way at its own lattice constant (-0.4%), with a cutoff of 420 eV. Its points began at r²SCAN+rVV10's, and it had no search of its own for other sites or paths.", "RPBE": "Converged in the same way at its own lattice constant (+1.4%), with a cutoff of 420 eV. r²SCAN+rVV10's points didn't give its barriers, so it had a search of its own, from those paths.", "search": "The learned potential PET-MAD-S v1.6.0 and then PET-OMat-S v1.0.0, corrected to this case's 73 r²SCAN+rVV10 points, proposed the structures. From 13 unlike places it found 6 sites and traced 31 paths between sites, and 9 exchanges with one surface atom, of which DFT followed the lowest if it came within about 0.6 eV of the hops. Every energy here is DFT's, but which sites a saddle joins, and the stability of each point in other directions, rest on that corrected potential.", "left_out": "The energies have no zero-point or thermal part, and no spin–orbit coupling. The cell is neutral, and the surface has no defects but those named."}, "known_errors": ["No measurement on a strained, capped, alloyed or partly covered metal was compared. Against 87 measured barriers on flat faces, mostly of metals, r²SCAN+rVV10's median error is 26% (0.08 eV), more often too high than too low, which misses our mark of 20%. Between cases that share an adatom or a substrate and differ by over 0.1 eV, it has the right order in 169 of 186 pairs, with a mean error of 47% of the mean difference. The measurements have errors too, and those of different laboratories sometimes differ severalfold. On the 67 that all three have, the median errors are 25% in r²SCAN+rVV10, 26% in PBEsol and 19% in RPBE.", "Against 26 measured adsorption energies of metal atoms, nearly all on metals, r²SCAN+rVV10's median error is 26% (0.53 eV; always guessing the measured median gives 15%), and it binds too strongly in 21. That misses our mark of 10%.", "A harder search from other starts, begun on another potential, was made for 24 random cases of this sort. It changed none of 31 barriers by over 0.03 eV, and 2 more had a value in only one of the searches. Rearranged structures are only met by chance, and it met one over 0.1 eV below the usual search's lowest in 1 of those cases. In one its lowest site was 1.6 eV (20%) higher.", "In 15 random cases on flat metals, two more layers with a finer k-mesh and more vacuum changed barriers by a mean of 0.01 eV (2% of their mean size) and at most 0.03 eV, and adsorption energies by a mean of 0.04 eV (1% or less of their mean size) and at most 0.14 eV. In 1 case the larger cell gave no barrier. In one more the two cells' lowest sites were unlike structures, 2.8 eV apart.", "In 11 random cases on flat metals, a wider cell changed barriers by a mean of 0.01 eV (3% of their mean size) and at most 0.07 eV, and adsorption energies by a mean of 0.04 eV (1% of their mean size) and at most 0.11 eV. In one more the two cells' lowest sites were unlike structures, 1.1 eV apart."], "meanings": "An adsorption energy is from the clean slab and the free atom, and is negative where the atom binds. A barrier for hopping is the highest saddle on the lowest route that was found from the adatom's lowest site to a copy of it, less that site's energy. A structure counts as rearranged, and not as a site, if an atom of the slab has left its place, or if the adatom lies over 2 Å below where it would touch the slab from above (by covalent radii). In an exchange the adatom takes a surface atom's place, and that atom becomes the adatom. Its barrier also counts from the lowest site.", "doubts": ["Some of these results are doubtful; see the notes after them."], "energies_eV": {"barrier for hopping, in the easiest direction": {"r²SCAN+rVV10": 1.808, "PBEsol": 1.819, "RPBE": 1.574}, "barrier for exchange with a surface atom": {"r²SCAN+rVV10": 0.905, "PBEsol": 0.851, "RPBE": 0.632}, "adsorption energy": {"r²SCAN+rVV10": -5.225, "PBEsol": -6.293, "RPBE": -5.045}}, "agreement_between_methods": ["The barrier for hopping spans 0.245 eV among these 3 methods, or 14% of their mean size.", "The adsorption energy spans 1.248 eV among these 3 methods, or 23% of their mean size.", "Of the easiest hop and exchange, exchange is lower in r²SCAN+rVV10, PBEsol and RPBE.", "They agree on the sign of each energy that more than one of them gives."], "routes_in_r²SCAN+rVV10": {"barrier for hopping, in the easiest direction": "Routes of this height span the whole plane. On the corrected potential one of them has 3 moves, of 0.3, 2.4 and 3.0 Å, and advances by (5.7, 0.0) Å.", "barrier for exchange with a surface atom": "On the corrected potential the Si atom that is pushed out ends 3.3 Å from where the adatom was."}, "sites_and_saddles_in_r²SCAN+rVV10": {"lowest site": {"place": "1.4 Å from a short bridge", "nearest_neighbours_A": "1 Si at 2.42, 1 Ta at 2.52, 2 Ta at 2.56", "height_over_the_clean_slab's_outermost_atom_A": 1.31, "most_displaced_atom_of_the_slab": "Ta, by 0.20 Å", "adatom's_Bader_charge_e": -0.5, "adatom's_Hirshfeld_moment_muB": 0.0, "change_in_the_work_function_eV": -0.2, "atoms_around_the_adatom_A": "Mo 0.00 0.00 0.00; Si 1.08 1.50 -1.55; Ta -1.22 -1.73 -1.37; Ta -1.83 1.20 -1.34; Ta 1.73 -1.34 -1.34; Ta -0.07 -0.10 -3.48"}, "saddle of the hop": {"energy_over_the_lowest_site_eV": 1.808, "place": "a short bridge", "nearest_neighbours_A": "1 Ta at 2.40, 1 Ta at 2.43", "height_over_the_clean_slab's_outermost_atom_A": 1.8, "most_displaced_atom_of_the_slab": "Si, by 0.59 Å", "adatom's_Bader_charge_e": -0.32, "adatom's_Hirshfeld_moment_muB": 1.17, "cell's_moment_muB": 1.1, "change_in_the_work_function_eV": -0.23, "adatom's_rough_share_of_the_motion_along_the_path": 0.83, "atoms_around_the_adatom_A": "Mo 0.00 0.00 0.00; Ta -1.47 0.15 -1.90; Ta 1.52 -0.07 -1.89; Ta -0.43 -2.47 -1.78; Si 0.25 2.46 -1.90; Si 2.42 -2.87 -1.97; Ta -2.55 2.83 -1.89"}, "saddle of the exchange": {"energy_over_the_lowest_site_eV": 0.905, "nearest_neighbours_A": "1 Si at 2.45, 1 Ta at 2.49, 1 Ta at 2.59, 1 Ta at 2.61, 1 Ta at 2.81", "height_over_the_clean_slab's_outermost_atom_A": 0.85, "most_displaced_atom_of_the_slab": "Si, by 0.99 Å, with its neighbours 1 Mo at 2.45, 1 Ta at 2.63, 2 Ta at 2.66, 1 Ta at 2.83, 1 Ta at 2.84 Å", "adatom's_Bader_charge_e": -0.68, "adatom's_Hirshfeld_moment_muB": 0.0, "change_in_the_work_function_eV": 0.05, "adatom's_rough_share_of_the_motion_along_the_path": 0.46, "atoms_around_the_adatom_A": "Mo 0.00 0.00 0.00; Si 0.87 2.14 -0.82; Ta -1.09 -2.10 -0.79; Ta -2.33 0.72 -0.86; Ta 1.85 -1.62 -0.88; Ta 0.07 -0.15 -2.80; Ta 3.50 1.12 -0.98; Ta -0.96 2.42 -2.98"}, "end of the exchange": {"nearest_neighbours_A": "1 Si at 2.45, 1 Ta at 2.72, 2 Ta at 2.75, 2 Ta at 2.77, 1 Ta at 2.79, 2 Ta at 3.26", "height_over_the_clean_slab's_outermost_atom_A": -0.05, "most_displaced_atom_of_the_slab": "Si, by 2.35 Å, with its neighbours 1 Mo at 2.45, 1 Ta at 2.48, 2 Ta at 2.73 Å", "place": "in the place of the atom that it pushed out", "adatom's_Bader_charge_e": -0.56, "adatom's_Hirshfeld_moment_muB": 0.0, "change_in_the_work_function_eV": 0.22, "atoms_around_the_adatom_A": "Mo 0.00 0.00 0.00; Si 1.02 1.44 1.69; Ta -0.92 -1.31 -2.19; Ta 0.93 -2.59 -0.06; Ta -2.75 0.01 -0.06; Ta -0.82 2.64 0.07; Ta 2.76 0.11 0.07; Ta 0.98 1.39 -2.21; Ta -1.88 1.40 -2.26; Ta 1.95 -1.31 -2.26; Ta -1.93 -2.73 0.03; Ta 2.07 2.92 0.00"}, "other site 1": {"energy_over_the_lowest_site_eV": 0.001, "place": "a short bridge", "nearest_neighbours_A": "1 Si at 2.42, 1 Ta at 2.52, 2 Ta at 2.56", "height_over_the_clean_slab's_outermost_atom_A": 1.31, "most_displaced_atom_of_the_slab": "Ta, by 0.62 Å", "adatom's_Bader_charge_e": -0.5, "adatom's_Hirshfeld_moment_muB": 0.0, "change_in_the_work_function_eV": -0.21, "atoms_around_the_adatom_A": "Mo 0.00 0.00 0.00; Si -1.08 -1.51 -1.55; Ta 1.22 1.73 -1.37; Ta 1.83 -1.19 -1.34; Ta -1.73 1.34 -1.34; Ta 0.07 0.10 -3.48"}}, "in_the_other_searches": {"RPBE": {"lowest site": {"place": "1.4 Å from a short bridge", "nearest_neighbours_A": "1 Si at 2.44, 1 Ta at 2.55, 2 Ta at 2.59", "size_of_the_adatom's_moment_muB": 0.0}, "saddle of the easiest hop": {"nearest_neighbours_A": "1 Ta at 2.45, 1 Ta at 2.50", "size_of_the_adatom's_moment_muB": 0.0}}}, "clean_surface": {"work_function_eV": {"r²SCAN+rVV10": 4.42, "PBEsol": 4.38, "RPBE": 4.15}, "top_layer's_d_band_centre_from_the_Fermi_level_eV": {"r²SCAN+rVV10": {"Ta": 1.08}}}, "free_atom": {"moment_muB": {"r²SCAN+rVV10": 6.0, "PBEsol": 6.0, "RPBE": 6.0}}, "notes_on_the_results": {"doubts": ["r²SCAN+rVV10 converged on a lower saddle than the one given, which the search's last paths don't include, so it may have missed a lower route.", "RPBE converged on a lower saddle than the one given, which the search's last paths don't include, so it may have missed a lower route.", "The search met a structure in which the atom has gone beneath the surface, or displaced or reacted with its atoms, and which is 0.30 eV lower in RPBE. So any barriers are those of a metastable adatom, and the barrier to that structure, which wasn't calculated, may be lower.", "In RPBE a path between sites that is lower than the hop leads down into a rearranged structure, on the corrected potential. It wasn't counted as a hop, so the atom may well sink or react before it hops, and no rates are given.", "At the saddle of the hop an atom far from the adatom has moved by 0.5 Å, so its energy probably depends on the cell's size."]}, "run_times": ["r²SCAN+rVV10 relaxation of a bulk metal in the DFT code (1 atoms): 12 s on 8 vCPUs (AMD EPYC).", "r²SCAN+rVV10 relaxation of a clean slab (64 atoms): 1,054 s on 16 vCPUs (AMD EPYC).", "search for sites and paths on the learned potential PET-MAD-S v1.6.0 (65 atoms): 606 s on 8 vCPUs (AMD EPYC).", "r²SCAN+rVV10 single points that steer the search in the DFT code, 14 runs (65 atoms): 452 to 1,775 s each on 16 vCPUs (AMD EPYC, Intel Xeon).", "search for sites and paths on the learned potential PET-OMat-S v1.0.0, corrected to the DFT points so far (65 atoms): 718 s on 8 vCPUs (AMD EPYC).", "search for sites and paths on the learned potential PET-OMat-S v1.0.0, corrected to the DFT points so far, 35 runs (65 atoms): 327 to 1,452 s each on 16 vCPUs (AMD EPYC, Intel Xeon).", "r²SCAN+rVV10 points that settle a minimum, and its search for lower states, in the DFT code, 3 runs (65 atoms): 3,530 to 6,738 s each on 16 vCPUs (Intel Xeon).", "r²SCAN+rVV10 points that settle a saddle, and its search for lower states, in the DFT code, 6 runs (65 atoms): 1,788 to 5,853 s each on 16 vCPUs (AMD EPYC, Intel Xeon).", "r²SCAN+rVV10 single point of a clean slab, with the search for lower states, in the DFT code (64 atoms): 864 s on 16 vCPUs (AMD EPYC).", "r²SCAN+rVV10 states of a free atom in the DFT code (1 atoms): 25 s on 8 vCPUs (AMD EPYC).", "r²SCAN+rVV10 single points for the adatom's vibrations in the DFT code, 2 runs (65 atoms): 848 to 1,596 s each on 16 vCPUs (AMD EPYC, AMD EPYC 9755).", "PBEsol relaxation of a bulk metal in the DFT code (1 atoms): 8 s on 8 vCPUs (AMD EPYC).", "PBEsol relaxation of a clean slab, 2 runs (64 atoms): 118 to 597 s each on 16 vCPUs (AMD EPYC).", "PBEsol single point of a clean slab, with the search for lower states, in the DFT code (64 atoms): 485 s on 16 vCPUs (AMD EPYC).", "PBEsol states of a free atom in the DFT code (1 atoms): 10 s on 8 vCPUs (AMD EPYC).", "PBEsol points that settle a saddle, and its search for lower states, in the DFT code, 2 runs (65 atoms): 1,543 to 3,835 s each on 16 vCPUs (Intel Xeon, Intel Xeon Platinum 8259CL).", "PBEsol points that settle a minimum, and its search for lower states, in the DFT code, 2 runs (65 atoms): 970 to 1,956 s each on 16 vCPUs (Intel Xeon).", "RPBE relaxation of a bulk metal in the DFT code (1 atoms): 9 s on 8 vCPUs (AMD EPYC).", "RPBE relaxation of a clean slab, 2 runs (64 atoms): 122 to 729 s each on 16 vCPUs (AMD EPYC).", "RPBE single point of a clean slab, with the search for lower states, in the DFT code (64 atoms): 604 s on 16 vCPUs (AMD EPYC).", "RPBE states of a free atom in the DFT code (1 atoms): 9 s on 8 vCPUs (AMD EPYC).", "RPBE points that settle a saddle, and its search for lower states, in the DFT code, 6 runs (65 atoms): 1,242 to 2,180 s each on 16 vCPUs (AMD EPYC, Intel Xeon).", "RPBE points that settle a minimum, and its search for lower states, in the DFT code, 3 runs (65 atoms): 584 to 1,192 s each on 16 vCPUs (AMD EPYC, Intel Xeon).", "RPBE single points that steer the search in the DFT code, 14 runs (65 atoms): 129 to 691 s each on 16 vCPUs (AMD EPYC, Intel Xeon, Intel Xeon 6975P-C).", "RPBE points that settle a minimum, and its search for lower states, in the DFT code, 6 runs (65 atoms): 43 to 54 s each on one H100.", "RPBE single points that steer the search in the DFT code, 25 runs (65 atoms): 14 to 28 s each on one H100.", "RPBE points that settle a saddle, and its search for lower states, in the DFT code, 11 runs (65 atoms): 56 to 140 s each on one H100.", "r²SCAN+rVV10 points that settle a minimum, and its search for lower states, in the DFT code (65 atoms): 80 s on one H100.", "r²SCAN+rVV10 points that settle a saddle, and its search for lower states, in the DFT code, 2 runs (65 atoms): 128 to 134 s each on one H100.", "r²SCAN+rVV10 single points that steer the search in the DFT code (65 atoms): 29 s on one H100.", "r²SCAN+rVV10 single points for the adatom's vibrations in the DFT code (65 atoms): 59 s on one H100.", "PBEsol points that settle a saddle, and its search for lower states, in the DFT code, 2 runs (65 atoms): 53 to 64 s each on one H100."]}